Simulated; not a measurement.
{"formula": "Hf2TiNbC4", "space_group": "P2/m", "property": "plasma frequency and Fermi velocity", "method": {"name": "r²SCAN", "program": "The DFT code and BoltzTraP2 26.3.1", "known_error": "In our tests on 28 metals, its plasma frequencies missed the measured ones by 13% in the median and were mostly too high, most of all in the magnets Fe and FeSn, at 1.7 and 2.6 times the measured."}, "notes": ["BoltzTraP2 interpolated the bands from 605 irreducible k-points. The sums over the Fermi surface are at 300 K, without spin–orbit coupling. The plasma frequency is Drude's, unscreened. All electrons are taken to have one mean free path λ, which isn't calculated. Correlations that make electrons heavier are left out."], "structure": {"cell": {"a": 5.538, "b": 3.2, "c": 5.543, "beta": 109.45}, "sites": [["Hf", "1a", 0, 0, 0], ["Hf", "1e", 0.5, 0.5, 0], ["Ti", "1f", 0, 0.5, 0.5], ["Nb", "1g", 0.5, 0, 0.5], ["C", "2m", 0.2453, 0, 0.7396], ["C", "2n", 0.2514, 0.5, 0.2589]], "relaxed_in": "r²SCAN", "starting_structure": "a calculated one from the Alexandria database"}, "values": {"plasma_frequency_eV": 5.27, "rms_fermi_velocity_1e5_m_per_s": 7.78, "resistivity_times_mean_free_path_1e-16_ohm_m2": 13.9, "lowest_plasma_frequency_eV": 5.24, "highest_plasma_frequency_eV": 5.3, "resistivity_times_mean_free_path_along_best_axis_1e-16_ohm_m2": 13.7, "resistivity_times_mean_free_path_along_worst_axis_1e-16_ohm_m2": 14.0}, "ground_state": {"method": "r²SCAN", "program": "dft", "energy_above_hull_meV_per_atom": 22, "magnetic_order": "none"}, "notes_on_the_results": {"notes": ["The plasma frequency is 5.30 eV at 14° from c, 5.27 along b and 5.24 at 14° from the normal to the bc plane, with a root mean square of 5.27. On their own k-mesh, these sums have 0.20 states per eV and atom at the Fermi level.", "The resistivity times λ is 13.7 × 10⁻¹⁶ Ω m² at 6° from c, 13.9 at 6° from the normal to the bc plane and 14.0 along b, with a harmonic mean of 13.9."]}, "run_times": {"this_property": ["r²SCAN single point with band energies, 3 runs (8 atoms, 432 k-points): from 7 s (bands at 320 k-points) to 9 s (bands at 605 k-points) on 16 vCPUs (AMD EPYC), summing to 25 s.", "BoltzTraP2, band interpolation and Boltzmann transport, 2 runs (8 atoms): 7 s (4 bands, 225 irreducible k-points) and 9 s (5 bands, 605 irreducible k-points) on 4 vCPUs (Intel Xeon).", "Together these used 7.7 vCPU-minutes."]}}